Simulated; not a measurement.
{"formula": "CaIn2Bi3", "space_group": "C2/c", "property": "relaxed structure and formation energy", "method": {"name": "r²SCAN+rVV10", "program": "dft"}, "notes": ["The values with spin–orbit coupling rest on a further run, with no atom moved. All the others leave it out.", "The hull is built from a list of measured and predicted phases of these elements, in the same method. Most of those were relaxed by a learned potential and then loosely by DFT, which in a few left the potential's cell as it was.", "Without spin–orbit coupling, which lowers free atoms of Tl, Pb, Bi and Po, the cohesive energy is too high.", "The states at the Fermi level are averaged over about 0.1 eV.", "A label such as Bi1 counts that element's sites, in the structure's order.", "The formation energy is relative to fcc Ca, fcc In and rhombohedral Bi.", "Our list of phases has no other structure of this formula, so none was compared."], "structure": {"cell": {"a": 16.62, "b": 6.413, "c": 6.681, "beta": 101.37}, "sites": [["Ca", "4e", 0, 0.2085, 0.25], ["In", "8f", 0.1611, 0.4948, 0.0789], ["Bi", "4e", 0, 0.707, 0.25], ["Bi", "8f", 0.1659, 0.0056, 0.5839]], "relaxed_in": "r²SCAN+rVV10", "before_relaxation": {"source": "a calculated one from the Alexandria database", "space_group": "C2/c", "cell": {"a": 16.758, "b": 6.545, "c": 6.788, "beta": 101.91}, "sites": [["Ca", "4e", 0, 0.2234, 0.25], ["In", "8f", 0.1635, 0.4907, 0.0781], ["Bi", "4e", 0, 0.7216, 0.25], ["Bi", "8f", 0.1622, 0.0094, 0.5803]]}}, "values": {"formation_energy_eV_per_atom": -0.271, "energy_above_hull_meV_per_atom": 88, "cohesive_energy_eV_per_atom": 2.8, "band_gap_eV": 0.0, "states_at_fermi_level_per_eV_per_atom": 0.44, "unenhanced_sommerfeld_coefficient_mJ_per_K2_per_mol_of_atoms": 1.03, "density_g_per_cm3": 8.53, "volume_Å3_per_atom": 29.09, "magnetic_order": "none", "formation_energy_with_spin_orbit_eV_per_atom": -0.276, "band_gap_with_spin_orbit_eV": 0.0, "states_at_fermi_level_with_spin_orbit_per_eV_per_atom": 0.44, "dimensions_of_bonding": 3, "is_polar": false, "nearest_neighbours_Å": {"Ca–Bi": 3.2, "In–Bi": 3.2}, "neighbours": {"Ca": "8 Bi at 3.20 to 3.45 Å and 4 In (2 at 3.61 and 2 at 3.65 Å) [cuboctahedron]", "In": "6 Bi at 3.20 to 3.40 Å, 2 In at 3.34 Å and 2 Ca at 3.61 and 3.65 Å", "Bi1": "4 Ca (1 at 3.20, 1 at 3.22 and 2 at 3.38 Å), 4 In (2 at 3.37 and 2 at 3.40 Å) and 4 Bi (2 at 3.67 and 2 at 3.72 Å)", "Bi2": "4 In at 3.20 to 3.28 Å, 4 Bi (2 at 3.34, 1 at 3.67 and 1 at 3.72 Å) and 2 Ca at 3.44 and 3.45 Å"}, "lowest_mixture_of_other_formulas": [{"formula": "InBi", "space_group": "F-43m", "share_of_atoms": 0.533, "formation_energy_eV_per_atom": -0.04, "structure_is_from": "the Materials Project"}, {"formula": "Ca5In2Bi6", "space_group": "Pbam", "share_of_atoms": 0.433, "formation_energy_eV_per_atom": -0.781, "structure_is_by_analogy": true}, {"formula": "Bi", "share_of_atoms": 0.033}], "energy_above_that_mixture_meV_per_atom": 88}, "notes_on_the_results": {"notes": ["DFT reaches this structure both by itself and after a learned potential has taken the relaxation's first steps. No distortion of lower symmetry was looked for, except any that an order of spins or orbitals brings, so the crystal may be unstable against one.", "The InBi in the mixture lies 13 meV per atom below a measured form, which is in space group P4/nmm (COD 9008957).", "No moments survive from a start with parallel spins."], "on_the_method": {"known_error": "On compounds with a large volume per atom in our tests, it missed measured formation enthalpies by 0.06 eV per atom and volumes by 1.7% on average. Its competing phases and elements may have used any of our builds. Put on one zero, their energies agreed within 0.13 meV per atom in nine of ten, but about one magnetic run in fifty ended in another state."}}, "run_times": {"relaxation_and_ground_state": ["The learned potential PET-MAD, first guess at the structure, which DFT may not use (12 atoms): 13 s on 4 vCPUs (AMD EPYC).", "r²SCAN+rVV10 single point, 2 runs (12 atoms, spin-polarised): 32 s (36 k-points) and 35 s (32 k-points) on 4 vCPUs (Intel Xeon).", "r²SCAN+rVV10 single point, 3 runs (12 atoms): from 5 s (120 k-points, spin-polarised, light settings) to 9 s (120 k-points, light settings) on 16 vCPUs, summing to 22 s.", "r²SCAN+rVV10 relaxation, 2 runs (12 atoms): 5 s (48 k-points, 4 steps) and 21 s (120 k-points, 6 steps) on 16 vCPUs.", "r²SCAN+rVV10 single point with band energies (12 atoms, 120 k-points, bands at 196 k-points): 10 s on 16 vCPUs (AMD EPYC).", "r²SCAN+rVV10 single point with density of states (12 atoms, 50 k-points, 400-point k-mesh for the density of states): 18 s on 16 vCPUs (Intel Xeon).", "r²SCAN+rVV10+SOC single point with density of states (12 atoms, 50 k-points, 400-point k-mesh for the density of states): 92 s on 16 vCPUs (Intel Xeon).", "Together these used 50 vCPU-minutes."]}}